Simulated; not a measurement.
{"formula": "K6NbTlAs4", "space_group": "Pnma", "property": "refractive index and optical absorption", "method": {"name": "r²SCAN+rVV10 by independent particles, moved to HSE06's gap, without excitons, local fields, phonons or spin–orbit coupling", "program": "dft", "known_error": "In our tests on 54 crystals with direct gaps over 1.2 eV, it missed the refractive index measured below the gap by 3% on average, while Abbe numbers were about a quarter too high, and absorption near the edge was often only half the measured."}, "notes": ["If p, d or f levels of Tl form a band edge, spin–orbit coupling mixes them, which can brighten a weak or forbidden transition, though not one that parity forbids, and can shrink the spread between polarisations.", "The onsets share the error of HSE06's gap. In our tests on 150 semiconductors to which it gave 1 to 4 eV, HSE06 missed the measured gap by 0.3 eV on average, and was up to about 1 eV too narrow in ionic ones.", "Coordinates of k are in the reciprocal axes of the conventional cell.", "The remaining notes are on the crystal's structure and ground state.", "The gap in r²SCAN+rVV10 is typically 20 to 30% too narrow, by our tests."], "caution": "Some of these results are doubtful; see the notes after them.", "structure": {"cell": {"a": 18.87, "b": 10.43, "c": 7.497}, "sites": [["K", "4c", 0.0035, 0.25, 0.0682], ["K", "4c", 0.1555, 0.25, 0.297], ["K", "8d", 0.0783, 0.0242, 0.7181], ["K", "8d", 0.242, 0.5409, 0.4888], ["Nb", "4c", 0.3317, 0.25, 0.5992], ["Tl", "4c", 0.4487, 0.25, 0.9491], ["As", "4c", 0.2062, 0.25, 0.7004], ["As", "4c", 0.3321, 0.25, 0.2711], ["As", "8d", 0.101, 0.5553, 0.2086]], "relaxed_in": "r²SCAN+rVV10", "starting_structure": "a measured one from the Crystallography Open Database"}, "values": {"refractive_index_at_long_wavelengths": 2.69, "electronic_permittivity": 7.22, "refractive_index_at_589_nm": 3.58, "refractive_index_at_589_nm_by_polarisation": {"along a": 3.65, "along b": 3.14, "along c": 3.98}, "birefringence_at_long_wavelengths": 0.314, "birefringence_at_589_nm": 0.838, "abbe_number": null, "onset_of_direct_absorption_at_1_per_μm_eV": 1.86, "onset_above_band_gap_eV": 0.07, "onset_of_direct_absorption_at_10_per_μm_eV": 1.98, "direct_absorption_at_589_nm_per_μm": 18, "efficiency_of_an_ideal_solar_cell_0.5_μm_thick_by_direct_absorption_percent": 24.9}, "ground_state": {"method": "r²SCAN+rVV10", "program": "dft", "energy_above_hull_meV_per_atom": 0, "magnetic_order": "none"}, "notes_on_the_results": {"notes": ["Every transition is moved up by 0.30 eV, which makes the least direct gap 1.84 eV, as in HSE06. The band gap in HSE06 is 1.79 eV, and without phonons nothing is absorbed between the two.", "The transition across r²SCAN+rVV10's least direct gap, at a point near k = (0, 0, 0.3), is weak: its Kane energy 2|p|²/m is 0.04 eV, as a mean over polarisations (0.10 along a, 0.00 along b and 0.00 along c). That is summed over the 2 transitions within about 0.03 eV of the lowest. The first transition at that point whose mean Kane energy is 1 eV or more lies 0.27 eV higher.", "Some polarisation reaches 1 per μm at 1.85 eV, and at 1.97 eV all of them do, a spread of 0.12 eV. By axis, it is first reached at 1.86 eV along a, 1.97 eV along b and 1.85 eV along c.", "Up to 9 eV, the mean ε₂, smoothed by 0.1 eV, has peaks of 5.9 at 2.2 eV and 9.4 at 3.6 eV.", "Light of 589 nm lies above the direct gap, so the index there is the real part of a complex one, which we haven't tested and which can change fast with the wavelength. The mean index doesn't rise from 656 nm to 486, where it is 3.64 and 3.36, so it has no Abbe number.", "Sunlight (AM1.5G) offers 19.9 mA/cm² above the band gap of 1.79 eV, of which a film 500 nm thick on a mirror, with no reflection at its front, absorbs 18.1. With only the radiative loss of a perfect absorber with that gap, a film's efficiency would be 24.9%.", "Spin–orbit coupling, which is left out, narrows the least direct gap by 0.06 eV, and may move the onsets by as much."]}, "run_times": {"this_property": ["HSE06 single point with band energies (48 atoms, 4 k-points, bands at 10 k-points): 3.0 min on 32 vCPUs (Intel Xeon).", "r²SCAN+rVV10 single point with independent-particle optics (48 atoms, 12 k-points, 6-point k-mesh for the optics, 556 bands, k·p interpolation between the k-points): 2.0 min on 16 vCPUs (Intel Xeon).", "r²SCAN+rVV10 single point with independent-particle optics (48 atoms, 12 k-points, 1 k-point for the optics, 110 empty bands): 95 s on 16 vCPUs (Intel Xeon).", "Together these used 2.5 vCPU-hours."]}}